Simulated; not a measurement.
{"formula": "Cd4TeSe3", "space_group": "P-43m", "property": "electronic permittivity and Born charges", "method": {"name": "HSE06 perturbation theory, with the ions held, on the structure from r²SCAN+rVV10", "program": "dft", "known_error": "In our tests of HSE06 on 19 crystals without moments, the electronic permittivity was typically 2% from the measured one, and at worst 35% too low."}, "notes": ["Those differ slightly, which adds to the error of any difference between the runs, and can by itself fail a check.", "The indices and the reflectance, at normal incidence, hold well below the gap and above the vibrations, and the polarisability is by Clausius and Mossotti's relation.", "Tensors have x along a and y in the plane of a and b, and a Born tensor is that of the atom at its site's listed position, with a row for each direction of the field.", "The structure's stability wasn't tested in HSE06.", "The values leave out spin–orbit coupling.", "The remaining notes are on the crystal's structure and ground state.", "Without spin–orbit coupling, a narrow gap in r²SCAN+rVV10 of a compound of Sb, Te, Hg or Tl can be too wide as well as too narrow.", "With spin–orbit coupling a gap in r²SCAN+rVV10 is usually too narrow, so it needn't be nearer the real one than the gap without."], "caution": "Some of these results are doubtful; see the notes after them.", "structure": {"cell": {"a": 6.206}, "sites": [["Cd", "4e", 0.2589, 0.2589, 0.2589], ["Te", "1a", 0, 0, 0], ["Se", "3c", 0, 0.5, 0.5]], "relaxed_in": "r²SCAN+rVV10", "starting_structure": "an ordered model of a disordered alloy, made by putting other elements into a structure from the Materials Project or the Crystallography Open Database and relaxing it with the learned potential PET-OMat"}, "values": {"electronic_permittivity": 6.39, "refractive_index": 2.53, "principal_refractive_indices": [2.527, 2.527, 2.527], "birefringence": 0.0, "reflectance_below_the_gap": 0.187, "electronic_polarisability_Å3_per_formula_unit": 36.6, "electronic_permittivity_tensor": [[6.39, 0, 0], [0, 6.39, 0], [0, 0, 6.39]], "born_charges_e": [{"site": "Cd", "mean": 2.22, "tensor": [[2.22, -0.03, -0.03], [-0.03, 2.22, -0.03], [-0.03, -0.03, 2.22]]}, {"site": "Te", "mean": -1.97}, {"site": "Se", "mean": -2.3, "tensor": [[-2.4, 0, 0], [0, -2.25, 0], [0, 0, -2.25]]}]}, "ground_state": {"method": "r²SCAN+rVV10", "program": "dft", "energy_above_hull_meV_per_atom": 11, "magnetic_order": "none"}, "notes_on_the_results": {"notes": ["Where the gap without exact exchange is narrow or closed, as it is here, HSE06's electronic permittivity can be far off."]}, "run_times": {"this_property": ["HSE06 single point (8 atoms, 32 k-points): 16 s on 16 vCPUs (AMD EPYC).", "HSE06 DFPT permittivity and Born charges with their ground state (8 atoms, 32 k-points): 4.6 min on 16 vCPUs (AMD EPYC).", "HSE06 DFPT permittivity and Born charges with their ground state (8 atoms, 128 k-points, 360-point k-mesh for the field's response in a reduced basis, 2×2×2 k-mesh for the exact exchange in that response): 13 min on 32 vCPUs (AMD EPYC).", "r²SCAN DFPT permittivity and Born charges with their ground state (8 atoms, 32 k-points): 56 s on 4 vCPUs (AMD EPYC).", "r²SCAN DFPT permittivity and Born charges with their ground state (8 atoms, 5×5×5 k-mesh, 7×7×7 k-mesh for the density and further k-points of its own for the field's response): 64 s on 16 vCPUs (AMD EPYC).", "Together these used 8.5 vCPU-hours."]}}